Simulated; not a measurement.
{"formula": "C13H13NO4", "space_group": "P-1", "property": "relaxed structure and formation energy", "method": {"name": "r²SCAN+rVV10", "program": "dft", "known_error": "On molecular and organic crystals with hydrogen in our tests, none with a Hubbard U, it put 14 formation energies 0.1 eV per atom below their measured enthalpies, and made volumes 5% too small, on average. Its competing phases and elements may have used any of our builds. Put on one zero, their energies agreed within 0.13 meV per atom in nine of ten, but about one magnetic run in fifty ended in another state."}, "notes": ["The hull is built from a list of measured and predicted phases of these elements, in the same method. Most of those were relaxed by a learned potential and then loosely by DFT, which in a few left the potential's cell as it was.", "The formation energy leaves out zero-point energy, which matters with so much hydrogen, and in our tests those of compounds rich in N–H bonds lay 0.06 to 0.19 eV per atom below their measured enthalpies.", "The cohesive energy is relative to free atoms, and not to free molecules.", "An organic compound can lie far above the hull and still keep, since its bonds change only over high barriers.", "The groups are judged by their atoms' distances, and leave out bonds to metals.", "A label such as C1 counts that element's sites, in the structure's order.", "The formation energy is relative to graphite, H₂ molecules, O₂ molecules and N₂ molecules.", "Our list of phases has no other structure of this formula, so none was compared.", "In a crystal of molecules, the gap in r²SCAN+rVV10 was typically 35 to 45% narrower than by G₀W₀ in our tests."], "values": {"formation_energy_eV_per_atom": -0.311, "energy_above_hull_meV_per_atom": 172, "cohesive_energy_eV_per_atom": 5.05, "band_gap_eV": 2.43, "gap_is_direct": true, "least_direct_gap_eV": 2.43, "density_g_per_cm3": 1.51, "volume_Å3_per_atom": 8.76, "magnetic_order": "none", "covalent_groups_of_non_metals_per_formula_unit": {"C7H5O4": 1, "C6H8N": 1}, "dimensions_of_bonding": 0, "is_polar": false, "nearest_neighbours_Å": {"H–O": 0.99, "H–N": 1.07, "C–H": 1.08, "C–O": 1.26, "C–C": 1.38}, "neighbours": {"C1, C3, C6, C8 and C9": "1 H at 1.08 Å and 2 C at 1.38 to 1.40 Å (C–C–C 120 to 121°)", "C2 and C4": "1 H at 1.08 Å, 1 N at 1.34 Å and 1 C at 1.38 Å (N–C–C 120°)", "C5 and C7": "1 O at 1.35 to 1.36 Å and 2 C at 1.39 to 1.41 Å", "C10 and C12": "3 C at 1.40 to 1.49 Å", "C11": "2 O at 1.26 and 1.27 Å (123° apart) and 1 C at 1.49 Å", "C13": "3 H (2 at 1.09 and 1 at 1.10 Å) and 1 C at 1.49 Å", "H1, H2, H3, H5, H7, H8, H9, H11, H12 and H13": "1 C at 1.08 to 1.10 Å", "H4": "1 N at 1.07 Å, facing 1 O at 1.60 Å (N–H···O 176°)", "H6 and H10": "1 O at 0.99 to 1.01 Å, facing 1 O at 1.59 to 1.69 Å (O–H···O 152 to 158°)", "O1 and O2": "1 H at 0.99 to 1.01 Å and 1 C at 1.35 to 1.36 Å", "O3 and O4": "1 C at 1.26 to 1.27 Å", "N": "1 H at 1.07 Å and 2 C at 1.34 Å (C–N–C 122°)"}, "lowest_mixture_of_other_formulas": [{"formula": "C", "share_of_atoms": 0.403}, {"formula": "H2O", "space_group": "R-3", "share_of_atoms": 0.29, "formation_energy_eV_per_atom": -1.067, "structure_is_from": "the Materials Project"}, {"formula": "NH3·H2O", "space_group": "Pbca", "share_of_atoms": 0.226, "formation_energy_eV_per_atom": -0.675}, {"formula": "CH4", "space_group": "I-43m", "share_of_atoms": 0.081, "formation_energy_eV_per_atom": -0.258, "structure_is_from": "the Materials Project"}], "energy_above_that_mixture_meV_per_atom": 172}, "structure": {"cell": {"a": 6.839, "b": 7.067, "c": 11.562, "alpha": 85.63, "beta": 78.61, "gamma": 83.3}, "sites": [["C", "2i", 0.0423, 0.3376, 0.1759], ["C", "2i", 0.0787, 0.84, 0.3522], ["C", "2i", 0.0755, 0.3243, 0.2905], ["C", "2i", 0.2095, 0.7601, 0.1567], ["C", "2i", 0.1915, 0.2667, 0.0839], ["C", "2i", 0.251, 0.7567, 0.3883], ["C", "2i", 0.2578, 0.2385, 0.3163], ["C", "2i", 0.3834, 0.674, 0.1886], ["C", "2i", 0.3744, 0.1857, 0.1085], ["C", "2i", 0.4081, 0.6722, 0.306], ["C", "2i", 0.3973, 0.9275, 0.7497], ["C", "2i", 0.4098, 0.1685, 0.2242], ["C", "2i", 0.4021, 0.4174, 0.6598], ["H", "2i", 0.039, 0.6215, 0.6375], ["H", "2i", 0.0506, 0.0936, 0.5896], ["H", "2i", 0.0989, 0.5982, 0.8452], ["H", "2i", 0.0699, 0.0891, 0.7875], ["H", "2i", 0.1799, 0.7673, 0.0678], ["H", "2i", 0.2259, 0.1755, 0.9267], ["H", "2i", 0.2648, 0.7626, 0.4797], ["H", "2i", 0.2737, 0.371, 0.7231], ["H", "2i", 0.3894, 0.3817, 0.5718], ["H", "2i", 0.4195, 0.1506, 0.4262], ["H", "2i", 0.3935, 0.5728, 0.6623], ["H", "2i", 0.5011, 0.6084, 0.1224], ["H", "2i", 0.4924, 0.1311, 0.0385], ["O", "2i", 0.1504, 0.2812, 0.9728], ["O", "2i", 0.2819, 0.2215, 0.4295], ["O", "2i", 0.2662, 0.9948, 0.8348], ["O", "2i", 0.3707, 0.9389, 0.6441], ["N", "2i", 0.0626, 0.8407, 0.2386]], "relaxed_in": "r²SCAN+rVV10", "before_relaxation": {"source": "a measured one from the Crystallography Open Database", "space_group": "P-1", "cell": {"a": 7.078, "b": 7.346, "c": 11.671, "alpha": 88.15, "beta": 79.63, "gamma": 81.89}, "sites": [["C", "2i", 0.0568, 0.3366, 0.1728], ["C", "2i", 0.0693, 0.8447, 0.3518], ["C", "2i", 0.082, 0.3262, 0.2864], ["C", "2i", 0.1888, 0.769, 0.1583], ["C", "2i", 0.205, 0.2644, 0.085], ["C", "2i", 0.2392, 0.7627, 0.3839], ["C", "2i", 0.2565, 0.2416, 0.3158], ["C", "2i", 0.36, 0.6845, 0.1863], ["C", "2i", 0.3796, 0.1833, 0.1126], ["C", "2i", 0.3897, 0.6806, 0.3004], ["C", "2i", 0.4044, 0.9244, 0.7432], ["C", "2i", 0.4075, 0.1698, 0.2283], ["C", "2i", 0.4228, 0.4083, 0.6681], ["H", "2i", 0.0179, 0.6241, 0.6554], ["H", "2i", 0.0313, 0.1013, 0.5919], ["H", "2i", 0.0603, 0.6077, 0.8456], ["H", "2i", 0.076, 0.089, 0.7796], ["H", "2i", 0.1705, 0.772, 0.0813], ["H", "2i", 0.241, 0.179, 0.9314], ["H", "2i", 0.2533, 0.7623, 0.4616], ["H", "2i", 0.3176, 0.3864, 0.729], ["H", "2i", 0.4053, 0.3573, 0.5966], ["H", "2i", 0.41, 0.161, 0.426], ["H", "2i", 0.425, 0.5383, 0.6584], ["H", "2i", 0.4568, 0.6294, 0.1283], ["H", "2i", 0.4797, 0.1371, 0.0535], ["O", "2i", 0.1731, 0.2805, 0.9719], ["O", "2i", 0.2732, 0.231, 0.4302], ["O", "2i", 0.2768, 0.9965, 0.8259], ["O", "2i", 0.3802, 0.9281, 0.6395], ["N", "2i", 0.0482, 0.8471, 0.2412]]}}, "measured": ["Measured at 295 K: a = 7.078 Å, b = 7.346 Å, c = 11.671 Å, α = 88.15°, β = 79.63° and γ = 81.89° (Crystal Growth & Design, 2012; COD 4507040). The relaxed volume is 8.1% smaller. In the measured cell, the relaxed fractional coordinates put every atom but H within 0.20 Å of its measured place, and every H within 0.37 Å. A measured place of H is often rough, above all where it was found with X-rays, which hardly see H and put it too near the atom that it is bonded to."], "notes_on_the_results": {"notes": ["DFT reaches this structure both by itself and after a learned potential has taken the relaxation's first steps. No distortion of lower symmetry was looked for, except any that an order of spins or orbitals brings, so the crystal may be unstable against one.", "Its volume ends 8% smaller than in the measured structure from which it began. The calculation leaves out thermal and zero-point expansion.", "The strongest bonds, judged by their lengths, form separate C₇H₅O₄ and C₆H₈N groups, and the shortest contact between those is H–O at 1.60 Å. Between atoms other than H it is O–O at 2.62 Å.", "No moments survive from a start with parallel spins.", "The band gap is direct, at the zone-boundary point k = (0, 0.5, 0). Here k is in the reciprocal axes of the conventional cell."]}, "run_times": {"relaxation_and_ground_state": ["The learned potential PET-MAD, first guess at the structure, which DFT may not use (62 atoms): 47 s on 4 vCPUs (AMD EPYC).", "r²SCAN+rVV10 single point, 2 runs (62 atoms, 18 k-points, spin-polarised): 8 to 24 s each on 16 vCPUs.", "r²SCAN+rVV10 relaxation, 5 runs (62 atoms): from 6 s (24 k-points, 2 steps) to 40 s (18 k-points, 13 steps) on 16 vCPUs, summing to 2.4 min.", "r²SCAN+rVV10 single point with band energies, 2 runs (62 atoms, 24 k-points): 30 s (bands at 103 k-points) and 33 s (bands at 38 k-points) on 16 vCPUs (Intel Xeon).", "Together these used 66 vCPU-minutes."]}}